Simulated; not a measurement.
{"material": "amorphous Sn₄₁In₃₃Al₂₆ oxide", "family": "amorphous oxide semiconductors", "design": {"base": "Sn", "second": "In", "second_percent": 33, "third": "Al", "third_percent": 26, "fourth": null, "fourth_percent": 0}, "nominal_atomic_percent": {"Al": 9.61, "In": 12.2, "O": 63.03, "Sn": 15.16}, "method": "One cell of this glass, which learned potentials quenched from the melt and DFT then relaxed. One cell's values scatter about the glass's. Springs kept the hot anions from pairing. So fast a quench leaves more disorder than a real glass has, and the composition may really crystallise or unmix. VASP then calculated the cells in r²SCAN+rVV10 at one k-point, without spin. A cell counts as relaxed if no force is over 0.15 eV/Å. A learned potential proposes how the ions follow a strain or a field, and directions in which it slides are pinned. That can leave one cell's modulus a fifth too high. The moduli are Voigt's averages, an upper bound. Neighbours are counted within 1.32 times the cation's usual distance to its three nearest anions, and their means are over the cations. The mean bond length averages each kind of bond's median. The formation energy is from the elements' crystals and molecules, whose runs had their own cutoff and k-meshes, with no correction. The electrons' responses are plain r²SCAN's. The spectrum is of independent electrons on a finer mesh, with the empty bands raised by HSE06's shift. Tauc's line is fitted where α is 30,000 to 200,000 per cm, and no gap is given where it ends well below the cells' lowest transitions. The index is at 633 nm, from ε∞ in a finite field, with that spectrum's dispersion.", "check_against_measurements": {"summary": "Against measurements on dense films and bulk glasses of oxides and oxynitrides, this method's mean error, and its root-mean-square error in a change, were: density 1% low and 5% (45 cases); Young's modulus 18% low and 21% (29 cases); index 1% high and 3% (34 cases); dielectric constant κ 3% low and 37% (76 cases); Tauc gap 13% low and 23% (31 cases, and 1 with no value). Over amorphous materials of all sorts, they were 1% high and 2% for 50 bond lengths, and 1% high and 13% for 53 coordination numbers. No formation energy or thermal conductivity was compared.", "properties": {"density": {"bar": "met", "least_change_taken_as_resolved": "12%"}, "Young's modulus": {"bar": "missed, with an error in a change of 21% (23% among films), against a bar of 11% and 64% for predicting no change", "least_change_taken_as_resolved": "26%"}, "refractive index": {"bar": "missed, with an error in a change of 4.1% among films, against a bar of 3.5% and 19% for predicting no change", "least_change_taken_as_resolved": "7%"}, "dielectric constant κ": {"bar": "missed, with an error in a change of 37% (45% among films), against a bar of 15% and 90% for predicting no change", "least_change_taken_as_resolved": "57%"}, "mean bond length": {"bar": "missed, with an error in a change of 2.7% among films, against a bar of 2% and 22% for predicting no change", "least_change_taken_as_resolved": "4%"}, "mean coordination number": {"bar": "missed, with an error in a change of 13% (15% among films), against a bar of 10% and 69% for predicting no change", "least_change_taken_as_resolved": "17%"}}}, "atoms_in_the_cell": {"Al": 9, "In": 13, "O": 63, "Sn": 15}, "density_g_per_cm3": 6.207, "youngs_modulus_gpa": 129.631, "mean_coordination": 5.595, "mean_bond_length_angstrom": 2.049, "formation_energy_ev_per_atom": -2.1, "bulk_modulus_gpa": 95.99, "shear_modulus_gpa": 50.839, "failures": [], "structure_from_the_learned_potential": {"cubic_cell_side_angstrom": 10.685, "positions_angstrom": {"Al": [[8.02, 8.282, 10.292], [7.578, 9.482, 5.953], [9.196, 5.747, 9.67], [1.049, 5.425, 8.354], [5.193, 9.182, 8.139], [1.263, 4.432, 0.777], [1.661, 1.499, 1.149], [8.628, 0.265, 9.101], [10.406, 2.971, 9.581]], "In": [[4.627, 1.089, 5.135], [0.568, 0.076, 7.556], [1.146, 5.292, 4.662], [5.141, 4.439, 4.865], [2.951, 9.538, 2.561], [2.405, 3.048, 6.946], [4.71, 8.202, 5.111], [6.472, 6.475, 7.638], [6.932, 5.652, 1.795], [6.328, 1.962, 7.515], [8.304, 6.068, 4.628], [1.36, 1.553, 4.238], [9.776, 10.298, 1.565]], "O": [[7.342, 1.492, 9.308], [8.173, 2.439, 6.439], [9.477, 7.172, 0.092], [6.42, 8.905, 9.574], [3.815, 4.723, 3.17], [6.025, 3.724, 1.169], [7.888, 3.093, 3.374], [1.805, 1.126, 6.242], [2.137, 3.517, 4.968], [8.957, 5.741, 2.594], [4.342, 2.016, 0.227], [3.085, 8.052, 0.888], [0.634, 4.017, 2.419], [1.711, 5.976, 6.604], [8.597, 9.966, 10.588], [6.63, 0.522, 5.665], [3.955, 10.099, 4.346], [0.203, 4.883, 10.049], [4.888, 6.792, 8.914], [3.969, 9.215, 9.567], [8.13, 7.18, 8.791], [7.529, 5.172, 6.477], [1.856, 7.035, 9.028], [7.159, 7.918, 1.194], [10.587, 9.056, 9.039], [1.223, 2.735, 10.663], [10.09, 2.14, 4.291], [2.48, 10.685, 0.708], [9.892, 4.825, 5.22], [1.116, 10.136, 3.66], [0.461, 3.64, 7.808], [5.049, 0.307, 8.045], [8.795, 7.854, 5.738], [0.416, 7.121, 3.854], [5.065, 6.382, 1.088], [5.266, 2.511, 3.759], [3.14, 4.41, 0.695], [3.185, 2.243, 8.671], [10.083, 6.05, 7.963], [9.147, 2.848, 0.476], [1.977, 10.444, 8.959], [3.378, 7.599, 3.563], [4.723, 2.84, 6.332], [6.656, 8.753, 4.393], [8.988, 10.345, 5.095], [6.416, 5.764, 3.831], [8.845, 3.909, 8.88], [8.486, 9.885, 7.642], [7.725, 5.252, 10.602], [6.307, 8.53, 6.859], [0.096, 1.307, 1.91], [5.857, 3.719, 8.894], [9.206, 8.665, 2.849], [0.429, 8.959, 6.438], [0.602, 8.836, 1.173], [5.14, 9.592, 1.74], [3.776, 8.596, 6.993], [1.391, 6.136, 1.409], [2.685, 1.905, 2.55], [10.077, 1.293, 8.882], [2.877, 4.767, 8.403], [4.742, 6.129, 6.147], [7.952, 0.416, 2.634]], "Sn": [[8.183, 1.471, 4.581], [9.632, 3.043, 2.459], [5.092, 8.18, 0.214], [3.313, 6.312, 2.032], [7.334, 3.288, 10.308], [3.321, 6.741, 7.59], [10.335, 7.106, 1.904], [1.669, 8.768, 10.101], [4.031, 3.734, 9.695], [4.336, 3.02, 2.084], [9.672, 8.038, 7.612], [3.677, 0.547, 9.617], [10.418, 8.957, 4.565], [9.24, 4.078, 6.922], [6.962, 9.39, 2.578]]}}, "structure_relaxed_by_dft": {"cubic_cell_side_angstrom": 10.657, "positions_angstrom": {"Al": [[8.005, 8.259, 10.261], [7.554, 9.459, 5.943], [9.175, 5.733, 9.633], [1.049, 5.414, 8.335], [5.196, 9.183, 8.102], [1.261, 4.409, 0.768], [1.631, 1.492, 1.152], [8.614, 0.261, 9.08], [10.381, 2.967, 9.546]], "In": [[4.55, 1.063, 5.182], [0.587, 0.102, 7.503], [1.171, 5.312, 4.642], [5.154, 4.415, 4.857], [2.932, 9.502, 2.556], [2.42, 3.061, 6.918], [4.702, 8.149, 5.09], [6.451, 6.433, 7.644], [6.912, 5.626, 1.796], [6.319, 1.962, 7.495], [8.279, 6.067, 4.618], [1.331, 1.583, 4.203], [9.748, 10.285, 1.582]], "O": [[7.321, 1.482, 9.298], [8.143, 2.42, 6.422], [9.462, 7.153, 0.085], [6.411, 8.88, 9.539], [3.831, 4.691, 3.16], [6.016, 3.702, 1.164], [7.826, 3.117, 3.389], [1.869, 1.12, 6.19], [2.118, 3.522, 4.945], [8.96, 5.66, 2.575], [4.362, 2.0, 0.222], [3.067, 8.012, 0.867], [0.667, 3.993, 2.42], [1.707, 5.968, 6.591], [8.58, 9.942, 10.569], [6.591, 0.501, 5.654], [3.967, 10.042, 4.32], [0.199, 4.864, 10.019], [4.863, 6.737, 8.938], [3.974, 9.202, 9.528], [8.114, 7.16, 8.765], [7.509, 5.147, 6.456], [1.839, 7.032, 9.005], [7.144, 7.882, 1.185], [10.55, 9.052, 9.021], [1.22, 2.719, 10.625], [10.031, 2.161, 4.302], [2.449, 10.653, 0.702], [9.882, 4.841, 5.199], [1.107, 10.121, 3.645], [0.467, 3.622, 7.785], [5.026, 0.327, 7.996], [8.781, 7.842, 5.725], [0.42, 7.12, 3.844], [5.056, 6.353, 1.097], [5.246, 2.451, 3.772], [3.124, 4.395, 0.692], [3.181, 2.25, 8.651], [10.06, 6.034, 7.938], [9.128, 2.858, 0.481], [1.968, 10.425, 8.922], [3.353, 7.55, 3.556], [4.701, 2.85, 6.33], [6.646, 8.708, 4.38], [8.962, 10.325, 5.079], [6.392, 5.78, 3.827], [8.821, 3.9, 8.845], [8.46, 9.86, 7.622], [7.702, 5.248, 10.565], [6.299, 8.488, 6.843], [0.075, 1.335, 1.932], [5.852, 3.731, 8.859], [9.163, 8.628, 2.845], [0.453, 8.94, 6.42], [0.595, 8.818, 1.184], [5.112, 9.545, 1.717], [3.777, 8.572, 6.977], [1.374, 6.111, 1.404], [2.683, 1.881, 2.536], [10.054, 1.294, 8.848], [2.861, 4.765, 8.397], [4.727, 6.096, 6.147], [7.897, 0.425, 2.624]], "Sn": [[8.123, 1.462, 4.554], [9.582, 3.116, 2.481], [5.072, 8.13, 0.187], [3.298, 6.274, 2.014], [7.321, 3.284, 10.275], [3.311, 6.729, 7.583], [10.306, 7.084, 1.899], [1.648, 8.758, 10.08], [4.035, 3.738, 9.674], [4.34, 2.979, 2.092], [9.658, 8.02, 7.592], [3.663, 0.551, 9.588], [10.393, 8.944, 4.554], [9.224, 4.053, 6.878], [6.925, 9.356, 2.563]]}}, "run_times": ["melt and quench on the learned potential PET-MAD-S 1.6 (with VASP's single points, to correct its pressure), 6 runs (100 to 103 atoms): 1,954 to 5,758 s each on 16 vCPUs (AMD EPYC, Intel Xeon).", "r²SCAN+rVV10 relaxation in VASP, 6 runs (100 to 103 atoms): 218 to 1,143 s each on 16 vCPUs (AMD EPYC).", "r²SCAN response to a field in VASP, 4 runs (100 to 103 atoms): 1,216 to 3,111 s each on 16 vCPUs (AMD EPYC, Intel Xeon).", "r²SCAN+rVV10 force constants in VASP, 4 runs (100 to 103 atoms): 905 to 1,050 s each on 16 vCPUs (AMD EPYC, Intel Xeon).", "r²SCAN+rVV10 elastic constants in VASP, 6 runs (100 to 103 atoms): 1,163 to 1,947 s each on 16 vCPUs (AMD EPYC, Intel Xeon).", "HSE06 levels in VASP, 4 runs (100 to 103 atoms): 210 to 309 s each on 16 vCPUs (AMD EPYC).", "r²SCAN optical spectrum in VASP, 4 runs (100 to 103 atoms): 1,067 to 1,348 s each on 16 vCPUs (AMD EPYC, Intel Xeon)."]}